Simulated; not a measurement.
{"material": "amorphous SiO₂/largely crystalline HfO₂ with an oxide layer of 50% Li and 50% Mg", "family": "dipole layers between amorphous silica and largely crystalline hafnia", "design": {"dopant": "Li", "codopant": "Mg", "share": 50}, "added_cations_1e14_per_cm2": {"Li": 3.63, "Mg": 3.63}, "method": "Learned potentials made this structure. NEP89 quenched the two films, and PET-MAD relaxed them, and then, with every mass set to 25 u, melted the middle of the stack at 5000 K, held it at 3200 K for 4.5 ps, cooled it to 1400 K in 9 ps and then to 100 K, and relaxed it. r²SCAN at 500 eV (PAW, Γ point, dipole correction) then relaxed it for up to 12 steps, towards 0.12 eV/Å. Atoms tagged 0 stayed where the potentials put them, and those tagged 2 moved as one body. The undoped stacks' and crystalline oxides' values were calculated beforehand in the DFT code, with the same PAW files. A threshold shift is the vacuum step of a blank, which is the same stack with a layer of HfO₂, less this stack's.", "check_against_measurements": "This method missed its check: for six elements, differences between mean shifts were 0.32 V off, where 0.25 was allowed and predicting no change gives 0.44. That supports a large change's direction, and not its size. The other quantities are unchecked. No measured shift was compared for Li.", "limits": "There is no silicon channel, gate metal or fixed charge, and the layer was put at the interface by hand. The potentials have no explicit long-range electrostatics. PET-MAD's energies favour large dipoles more than r²SCAN's do, so it probably exaggerates differences between layers. The slab's free faces can set its gap. The melt's height is fixed by an assumed volume for each oxide, which the added thickness mostly repeats.", "note": "This is one small glass. Its step scatters from glass to glass by 0.6 to 1.2 V, depending on the layer, so only the mean of many is a prediction. A state's shares are as the DFT code divides it among the atoms, and another division would give other shares.", "zero_of_the_shifts": "The blank only adds HfO₂ to HfO₂, which should shift nothing, yet its vacuum step lies 0.26 ± 0.05 V from that of the stack with no layer, for an unknown cause. So the zero of these shifts is unsure by about that much, and those from the blank were mostly more negative than the measured ones.", "threshold_shift_of_all_cells_V": {"mean": -0.678, "standard_error": 0.085, "cells": 128, "mean_from_the_stack_with_no_layer": -0.414}, "r2SCAN": {"vacuum_step_hafnia_less_silica_eV": -0.047, "slab_gap_eV": 3.948, "highest_filled_state_shares": {"Si": 0.0, "O": 0.95, "Hf": 0.05, "Mg": 0.0, "Li": 0.0}, "lowest_empty_state_shares": {"Si": 0.0, "O": 0.47, "Hf": 0.52, "Mg": 0.0, "Li": 0.0}, "threshold_shift_V": -1.647, "largest_force_left_eV_per_angstrom": 0.088, "dopants": {"Li": {"effective_coordination_number": 3.06, "oxygen_bond_angstrom": 1.961, "share_of_its_oxygens_on_Si": 0.5, "share_of_its_oxygens_on_Hf": 0.58}, "Mg": {"effective_coordination_number": 4.07, "oxygen_bond_angstrom": 1.989, "share_of_its_oxygens_on_Si": 0.57, "share_of_its_oxygens_on_Hf": 0.64}}, "Si_O_Si_bridges": 41, "oxygens_on_one_Si": 14, "O_O_bonds": 0}, "structure_from_the_learned_potentials": {"cell_angstrom": [10.5, 10.5, 28.0], "elements": "Si O O O O O Si O O O O O Si Si O Si O O O Si O O O Si O Si Si Si O O Si Si O Si Si Si O O O Si Si O Si O O Si O O O O O Si O Si O O O O Si O Si O Si O O O O O O O O O O O O O O O Hf Hf O O O O O Hf Hf Hf Hf O O O O O O O Hf O Hf Hf O Hf O Hf Hf O O O O O Hf O O O O O O Hf O O O Hf O O Hf Hf O Hf O O Hf O Hf Hf O Hf O O O O O O Hf Hf O Mg Mg Li O O Mg O Li O Mg O Li Li", "tags": "11011111001111111000010010000111011000100000100000101010101000101110011111122212122121211121221121222221222111211212211212111112221221221112221111111111111111", "positions_angstrom": [[9.887, 2.05, 11.817], [0.136, 3.511, 11.934], [5.498, 1.942, 7.918], [3.436, 8.095, 13.19], [8.23, 2.141, 11.681], [3.143, 7.365, 10.638], [2.288, 6.448, 9.591], [1.219, 3.309, 14.864], [8.62, 5.064, 6.818], [3.021, 6.167, 8.124], [1.079, 8.46, 11.92], [6.196, 3.745, 11.497], [2.731, 8.483, 11.771], [6.643, 2.299, 12.029], [0.664, 2.97, 17.896], [7.47, 3.287, 14.626], [0.0, 6.044, 11.635], [2.45, 4.68, 5.915], [6.457, 4.384, 8.147], [3.416, 8.642, 6.379], [3.221, 0.674, 7.558], [8.026, 5.941, 9.465], [1.993, 8.897, 7.175], [6.089, 3.212, 7.096], [8.994, 4.406, 16.494], [8.752, 9.887, 7.44], [2.376, 6.126, 6.61], [6.188, 8.374, 7.93], [5.011, 3.895, 6.092], [3.739, 1.599, 9.999], [1.054, 4.824, 11.742], [4.026, 0.93, 11.455], [9.232, 0.253, 6.141], [7.585, 7.285, 10.374], [10.197, 7.574, 12.006], [0.744, 7.982, 7.702], [3.233, 3.182, 7.911], [9.786, 8.64, 7.613], [1.006, 7.412, 9.205], [7.53, 5.58, 7.934], [8.826, 3.444, 6.719], [0.48, 1.343, 7.758], [0.002, 1.269, 6.199], [3.533, 9.895, 5.349], [1.905, 5.042, 10.338], [3.462, 3.5, 6.312], [7.404, 2.807, 6.248], [4.726, 8.61, 7.312], [8.807, 0.345, 8.76], [3.287, 2.171, 5.405], [4.974, 9.154, 15.192], [3.953, 1.818, 8.46], [2.067, 4.955, 13.02], [2.821, 0.724, 5.952], [3.352, 1.756, 12.634], [9.991, 2.781, 5.792], [5.684, 1.042, 11.588], [9.069, 2.975, 8.261], [3.494, 8.9, 14.61], [6.768, 6.92, 7.512], [9.789, 1.638, 8.819], [0.836, 6.633, 6.772], [1.626, 4.88, 14.616], [7.237, 9.408, 7.266], [3.384, 9.92, 11.358], [10.364, 1.684, 10.294], [8.942, 8.052, 10.957], [3.229, 7.18, 5.698], [1.272, 0.677, 5.438], [8.664, 2.276, 14.96], [6.67, 3.756, 15.947], [6.58, 8.3, 9.537], [0.862, 8.54, 17.728], [0.7, 6.045, 17.655], [2.831, 0.324, 17.359], [10.047, 5.516, 22.602], [1.99, 5.522, 22.641], [7.558, 3.774, 20.833], [4.223, 1.982, 17.626], [0.842, 0.266, 22.222], [8.719, 7.441, 16.557], [10.085, 3.766, 20.645], [1.992, 9.015, 22.641], [2.619, 8.139, 15.788], [4.792, 5.528, 22.583], [1.516, 9.912, 16.344], [3.423, 9.02, 21.107], [0.826, 4.534, 18.997], [9.714, 7.394, 18.298], [2.73, 5.457, 18.993], [4.794, 2.027, 22.585], [8.686, 9.039, 19.024], [10.084, 7.268, 20.645], [4.833, 7.272, 20.624], [3.623, 8.275, 18.662], [0.297, 5.751, 14.772], [8.675, 5.524, 21.129], [4.931, 4.684, 14.097], [8.675, 2.024, 21.129], [0.843, 7.268, 22.224], [7.56, 7.276, 20.834], [6.083, 0.276, 22.217], [4.792, 9.025, 22.581], [10.324, 2.78, 16.113], [0.844, 3.767, 22.224], [2.304, 0.268, 20.823], [4.832, 3.771, 20.628], [4.574, 6.439, 17.064], [3.06, 2.171, 19.131], [9.297, 5.418, 19.057], [6.085, 3.775, 22.216], [9.444, 7.566, 13.434], [7.946, 4.616, 13.821], [7.232, 5.525, 22.646], [8.122, 2.116, 18.702], [2.307, 3.771, 20.826], [10.048, 9.024, 22.601], [8.892, 6.094, 15.045], [7.058, 7.054, 14.586], [1.994, 2.017, 22.641], [5.666, 0.705, 17.849], [6.085, 7.275, 22.213], [6.336, 8.746, 17.75], [7.62, 9.692, 14.031], [2.536, 6.952, 17.516], [4.681, 4.651, 16.044], [6.832, 5.759, 18.528], [3.424, 2.02, 21.109], [7.235, 2.027, 22.651], [7.557, 0.277, 20.835], [5.518, 7.218, 18.634], [7.232, 9.027, 22.647], [3.423, 5.523, 21.109], [7.518, 0.151, 18.293], [2.304, 7.271, 20.822], [8.675, 9.026, 21.127], [8.08, 10.341, 16.479], [5.354, 3.658, 17.878], [3.902, 2.779, 15.795], [4.831, 0.274, 20.628], [10.052, 2.017, 22.597], [10.083, 0.264, 20.642], [6.927, 8.788, 15.669], [7.433, 3.984, 17.946], [0.121, 0.761, 15.896], [4.35, 2.795, 13.882], [6.256, 5.318, 12.845], [1.761, 0.869, 18.999], [2.51, 10.208, 14.529], [10.29, 1.05, 12.976], [7.606, 8.127, 12.974], [6.816, 6.825, 11.701], [1.689, 1.18, 13.541], [2.699, 5.342, 15.748], [9.052, 0.404, 14.55], [6.428, 2.373, 13.686], [4.474, 9.666, 17.607], [7.271, 4.137, 10.098]]}, "structure_after_r2SCAN": {"cell_angstrom": [10.5, 10.5, 28.0], "elements": "Si O O O O O Si O O O O O Si Si O Si O O O Si O O O Si O Si Si Si O O Si Si O Si Si Si O O O Si Si O Si O O Si O O O O O Si O Si O O O O Si O Si O Si O O O O O O O O O O O O O O O Hf Hf O O O O O Hf Hf Hf Hf O O O O O O O Hf O Hf Hf O Hf O Hf Hf O O O O O Hf O O O O O O Hf O O O Hf O O Hf Hf O Hf O O Hf O Hf Hf O Hf O O O O O O Hf Hf O Mg Mg Li O O Mg O Li O Mg O Li Li", "tags": "11011111001111111000010010000111011000100000100000101010101000101110011111122212122121211121221121222221222111211212211212111112221221221112221111111111111111", "positions_angstrom": [[9.781, 2.2, 11.791], [0.029, 3.657, 11.874], [5.498, 1.942, 7.918], [3.344, 8.185, 13.179], [8.129, 2.354, 11.607], [3.135, 7.456, 10.613], [2.294, 6.494, 9.594], [0.996, 3.568, 14.896], [8.62, 5.064, 6.818], [3.021, 6.167, 8.124], [1.051, 8.603, 11.832], [6.079, 3.903, 11.44], [2.7, 8.581, 11.74], [6.541, 2.48, 12.018], [0.464, 3.219, 17.904], [7.343, 3.537, 14.598], [-0.038, 6.191, 11.631], [2.45, 4.68, 5.915], [6.457, 4.384, 8.147], [3.416, 8.642, 6.379], [3.221, 0.674, 7.558], [8.026, 5.97, 9.459], [1.993, 8.897, 7.175], [6.089, 3.212, 7.096], [8.875, 4.681, 16.417], [8.752, 9.887, 7.44], [2.376, 6.126, 6.61], [6.188, 8.374, 7.93], [5.011, 3.895, 6.092], [3.718, 1.636, 9.99], [0.981, 4.95, 11.739], [3.989, 1.032, 11.472], [9.232, 0.253, 6.141], [7.61, 7.351, 10.339], [10.156, 7.736, 11.947], [0.744, 7.982, 7.702], [3.233, 3.182, 7.911], [9.786, 8.64, 7.613], [1.002, 7.429, 9.198], [7.53, 5.58, 7.934], [8.826, 3.444, 6.719], [0.48, 1.343, 7.758], [0.002, 1.269, 6.199], [3.533, 9.895, 5.349], [1.882, 5.117, 10.362], [3.462, 3.5, 6.312], [7.404, 2.807, 6.248], [4.726, 8.61, 7.312], [8.807, 0.345, 8.76], [3.287, 2.171, 5.405], [4.838, 9.337, 15.144], [3.953, 1.818, 8.46], [1.971, 5.058, 13.03], [2.821, 0.724, 5.952], [3.278, 1.905, 12.594], [9.991, 2.781, 5.792], [5.64, 1.175, 11.606], [9.069, 2.975, 8.261], [3.364, 9.063, 14.563], [6.768, 6.92, 7.512], [9.789, 1.638, 8.819], [0.836, 6.633, 6.772], [1.466, 5.109, 14.614], [7.237, 9.408, 7.266], [3.39, 10.01, 11.365], [10.309, 1.743, 10.308], [8.965, 8.157, 10.814], [3.229, 7.18, 5.698], [1.272, 0.677, 5.438], [8.497, 2.494, 14.961], [6.544, 4.071, 15.894], [6.56, 8.332, 9.521], [0.704, 8.81, 17.664], [0.524, 6.312, 17.604], [2.683, 0.603, 17.246], [9.843, 5.824, 22.525], [1.786, 5.83, 22.564], [7.354, 4.082, 20.756], [4.071, 2.262, 17.553], [0.638, 0.574, 22.144], [8.582, 7.716, 16.481], [9.88, 4.074, 20.567], [1.787, 9.323, 22.564], [2.462, 8.342, 15.731], [4.587, 5.836, 22.506], [1.388, 10.14, 16.266], [3.218, 9.329, 21.029], [0.642, 4.808, 18.954], [9.554, 7.687, 18.243], [2.554, 5.74, 18.937], [4.589, 2.335, 22.507], [8.502, 9.323, 18.95], [9.88, 7.576, 20.568], [4.629, 7.581, 20.547], [3.444, 8.58, 18.581], [0.195, 6.068, 14.678], [8.471, 5.832, 21.052], [4.811, 4.95, 14.037], [8.47, 2.332, 21.051], [0.638, 7.576, 22.146], [7.356, 7.584, 20.756], [5.879, 0.584, 22.139], [4.588, 9.333, 22.503], [10.14, 2.972, 16.134], [0.639, 4.075, 22.146], [2.1, 0.576, 20.746], [4.628, 4.079, 20.551], [4.405, 6.713, 17.015], [2.892, 2.472, 19.039], [9.097, 5.704, 18.973], [5.88, 4.083, 22.139], [9.364, 7.827, 13.342], [7.855, 4.823, 13.751], [7.028, 5.834, 22.569], [7.965, 2.408, 18.607], [2.102, 4.079, 20.749], [9.843, 9.332, 22.523], [8.777, 6.312, 15.018], [6.959, 7.265, 14.526], [1.79, 2.325, 22.564], [5.503, 0.978, 17.779], [5.88, 7.583, 22.136], [6.173, 9.022, 17.684], [7.478, 9.908, 13.979], [2.365, 7.219, 17.484], [4.544, 4.932, 15.985], [6.657, 6.075, 18.424], [3.219, 2.328, 21.032], [7.03, 2.335, 22.574], [7.352, 0.585, 20.757], [5.335, 7.516, 18.574], [7.028, 9.335, 22.57], [3.218, 5.831, 21.031], [7.352, 0.435, 18.222], [2.099, 7.579, 20.744], [8.47, 9.334, 21.05], [7.922, 10.599, 16.419], [5.212, 3.93, 17.812], [3.764, 3.061, 15.717], [4.627, 0.582, 20.55], [9.848, 2.326, 22.52], [9.878, 0.572, 20.565], [6.808, 9.001, 15.626], [7.28, 4.29, 17.901], [-0.022, 0.974, 15.856], [4.185, 3.084, 13.802], [6.163, 5.505, 12.794], [1.609, 1.162, 18.894], [2.382, 10.366, 14.43], [10.14, 1.219, 12.975], [7.518, 8.338, 12.932], [6.845, 6.948, 11.676], [1.576, 1.301, 13.461], [2.549, 5.568, 15.725], [8.89, 0.616, 14.555], [6.305, 2.615, 13.659], [4.321, 9.948, 17.514], [7.37, 4.193, 10.189]]}, "run_times": ["melt and quench of 2 cells with the learned potential PET-MAD, 64 runs (158 atoms): 2,810 to 4,881 s each on 4 vCPUs (AMD EPYC, Intel Xeon).", "r²SCAN relaxation, 128 runs (158 atoms): 86 to 916 s each on 16 vCPUs (AMD EPYC, Intel Xeon).", "HSE06 single point, 4 runs (158 atoms): 367 to 1,049 s each on 16 vCPUs (AMD EPYC, Intel Xeon)."]}